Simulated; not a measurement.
{"formula": "Mg7NiSi4O16", "space_group": "P-1", "property": "orbital make-up of the electronic states", "method": {"name": "r²SCAN+U (U = 2.4 eV on Ni), with Löwdin's projections of the states", "program": "our DFT code", "known_error": "In our tests on eleven compounds of Cr to Ni, VASP's U, which acts on other orbitals than our DFT code's, gave the d states 1 to 9 points more of the valence edge, in one made the lowest empty state another band's, and moved the d states' centre up by up to 0.4 eV and the anion's p down by up to 0.6 in the five where those were compared, while another choice of orbitals often changes a share by 10 to 60% of itself."}, "notes": ["Our DFT code projects the states on free atoms' orbitals, made orthogonal by Löwdin's method, and our own script averages over energy, so counts and shares are approximate.", "A shell's centre is the mean energy of the middle 80% of its filled states, over all its element's atoms, and its marks are the means around their 10% and 90% points. Its count includes its share of the bonds, so a formally empty shell has one too.", "What a shell has below the lowest energy that is counted, as in the 2s bands of N, O and F, is left out, so its count can be short.", "Energies are from the valence-band top, and states are counted down to −12 eV. A shell may have gaps between its marks, so its centre is a mean and needn't be a level. Weight in a distant band can pull a mark far out, and the centre too.", "The U lowers the filled states of the shell that it acts on and raises the empty ones, so these figures depend on its size.", "The shares of the highest filled and the lowest empty state are means over any states that are degenerate with them. Those within 0.3 eV can differ, since a flatter band nearby can outweigh that state.", "The rest of the states lies in shells that aren't named, such as most elements' outer s, or in no orbital, as between the atoms. Most metals' empty p shells aren't projected on, so their neighbours' counts and shares take in part of that weight.", "The remaining notes are on the crystal's structure and ground state.", "In our tests on oxides of divalent Mn or Ni, the gap in r²SCAN with a U was mostly too narrow, by up to 1.8 eV.", "r²SCAN+U can choose the wrong magnetic order, or give one to a crystal that really has none."], "caution": "The crystal's structure or ground state is in some doubt; see the notes after the results.", "structure": {"cell": {"a": 4.75, "b": 5.962, "c": 10.192, "alpha": 89.88, "beta": 89.9, "gamma": 90.03}, "sites": [["Mg", "1a", 0, 0, 0], ["Mg", "1c", 0, 0.5, 0], ["Mg", "1f", 0.5, 0, 0.5], ["Mg", "2i", 0.0095, 0.7509, 0.7236], ["Mg", "2i", 0.4904, 0.7487, 0.2235], ["Ni", "1h", 0.5, 0.5, 0.5], ["Si", "2i", 0.0746, 0.2513, 0.5936], ["Si", "2i", 0.4256, 0.2497, 0.0937], ["O", "2i", 0.2202, 0.2504, 0.4458], ["O", "2i", 0.2236, 0.0334, 0.6626], ["O", "2i", 0.2236, 0.4686, 0.6634], ["O", "2i", 0.2344, 0.7502, 0.9084], ["O", "2i", 0.266, 0.7512, 0.4073], ["O", "2i", 0.2754, 0.4671, 0.1627], ["O", "2i", 0.2758, 0.0318, 0.1629], ["O", "2i", 0.2784, 0.2502, 0.9464]], "relaxed_in": "r²SCAN+U (U = 2.4 eV on Ni)", "starting_structure": "a guess, made by putting other elements into another crystal's structure, and relaxing or resizing it with learned potentials"}, "values": {"filled_shells": {"Ni 3d": {"electrons_per_atom": 8.2, "centre_eV": -2.38, "lower_mark_eV": -5.1, "upper_mark_eV": -0.7}, "Si 3p": {"electrons_per_atom": 0.9, "centre_eV": -4.48, "lower_mark_eV": -5.6, "upper_mark_eV": -2.8}, "O 2p": {"electrons_per_atom": 5.3, "centre_eV": -2.87, "lower_mark_eV": -5.5, "upper_mark_eV": -1.1}}, "shares_within_0.3_eV_of_the_valence_band_top_percent": {"O 2p": 76, "Ni 3d": 21, "Si 3p": 1, "the rest": 2}, "shares_within_0.3_eV_of_the_conduction_band_bottom_percent": {"Ni 3d": 84, "O 2p": 11, "Si 3p": 1, "the rest": 3}, "shares_of_the_highest_filled_state_percent": {"O 2p": 79, "Ni 3d": 19, "Si 3p": 1, "the rest": 2}, "shares_of_the_lowest_empty_state_percent": {"Ni 3d": 84, "O 2p": 10, "Si 3p": 2, "the rest": 4}, "other_spins_edge_below_the_valence_band_top_eV": 0.5, "other_spins_edge_above_the_conduction_band_bottom_eV": 0.7, "top_and_bottom_have_opposite_spins": true}, "ground_state": {"method": "r²SCAN+U", "program": "our DFT code", "energy_above_hull_meV_per_atom": 0, "magnetic_order": "ferromagnetic", "kind_of_order_is_decided_in_this_method": false}, "notes_on_the_results": {"notes": ["The remaining notes are on the crystal's structure and ground state.", "The magnetic order is undecided, since the lowest states are too close to rank with confidence.", "The gap depends on the order: in r²SCAN+U and on the same k-points, another state, with opposed spins and no net moment, has a gap that is 0.09 eV wider."]}, "run_times": {"this_property": ["Our DFT code, r²SCAN+U single point with density of states (28 atoms, 90 k-points, 720-point k-mesh for the density of states, spin-polarised): 11 min on 16 vCPUs (AMD EPYC)."]}}